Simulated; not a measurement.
{"material": "amorphous Al₀.₆Hf₀.₄O₁.₂₄N₀.₃₁ on SiGe₃", "family": "amorphous insulators on silicon, germanium and other cubic channels", "design": {"channel": "SiGe3", "host": "Al", "guest": "Hf", "share": 0.4, "nitrogen": 0.2}, "what": "one periodic stack of amorphous Al₀.₆Hf₀.₄O₁.₂₄N₀.₃₁ and SiGe₃(001), with two interfaces", "formula": "Al33Hf22Ge64N21O78Si24", "method": "A stack is periodic, with two abrupt interfaces on SiGe₃(001), and has no native oxide, interlayer, hydrogen or fixed charge. The insulator has just enough extra anions to take the electrons of the faces' cut bonds. The channel is an unstrained, ordered cell of eight atoms, and not a random alloy. The insulator was melted and quenched between the faces by the learned potential PET-MAD, with every mass set to 25 u, under restraints that keep the channel whole, its back bonds free of anions, the anions apart and the film unpolarised. Then r²SCAN relaxed it for up to about eight steps at one k-point, with the channel's inner planes held, and lined up the two sides by the potentials at their atoms. The insulator's edges are medians over 6 cells of the glass alone, which PET-MAD quenched and r²SCAN relaxed. They are from PBE0 with 1/ε∞ of exact exchange, in one snapshot of PET-MAD's zero-point and 300 K vibrations. The channel's edges are HSE06's at r²SCAN's lattice, with the valence edge raised as spin–orbit coupling raises r²SCAN's. The code is our DFT code, but for the channel's lattice and spin–orbit shift and the glass's ε∞, which are VASP's.", "check_against_measurements": {"summary": "This method failed its check, against internal photoemission from one group on 12 channels and photoemission from seven groups on silicon. Between channels, a change in the insulator's conduction edge over the channel's valence edge was 0.68 eV off (root mean square), where 0.5 was allowed and predicting no change gives 0.70. A change of insulator was 0.69 eV off for electrons, against 0.64, and 0.87 for holes, against 0.92. Without silica, both were about twice as far off as predicting no change. Against internal photoemission, the conduction edges of insulators other than silica lay 0.5 eV too low on silicon, on average, and 0.5 eV too high on germanium. Barriers for holes were 0.7 eV too high on average, and Al₂O₃'s and HfO₂'s on silicon 0.9 to 2.3 eV too high. Nine of the alloy channels weren't compared, SiGe among them. The channel's gap, which the barrier for electrons subtracts, is unchecked, as are the density, the permittivity and the bonds.", "properties": {}}, "caveats": ["The potential feels no long-range field, and it sets where the ions near the interface end up, and so the interface's dipole. Melting eight pairs again in r²SCAN moved their mean barriers by up to 0.7 eV, and the standard errors leave that out.", "A stack has a gap if r²SCAN gives it over 0.3 eV at its one k-point. The others are averaged in, and the mean is unsound if they are the majority.", "By our own rule, a cell is partly crystallised if its cations' strongest Bragg peak is over half a perfect crystal's. Glassy ones have 0.15 to 0.4 of it, and some lie between.", "The hybrid's gaps of these glasses can miss those of real films by about 2 eV either way. Silica's is 9.9 eV against a measured 8.9 (Afanas'ev and Stesmans, 2000)."], "this_stack": {"electron_barrier_ev": 1.775, "hole_barrier_ev": 2.914, "r2scan_gap_at_one_k_point_ev": 0.571}, "mean_of_all_stacks": {"electron_barrier_ev": 2.036, "hole_barrier_ev": 2.65, "percent_with_a_gap": 90.0}, "partly_crystallised": false, "strongest_bragg_peak_of_the_cations": 0.193, "mean_atom_of_the_channel_faces": {"bonds_to_insulator_anions": 2.0, "bonds_to_insulator_cations": 0.062, "bonds_along_the_face": 0.0, "share_with_under_four_bonds": 0.062}, "largest_force_left_ev_angstrom": 0.106, "quench_ps": 13.8, "structure_from_learned_potential": {"lattice_angstrom": [[11.229, 0.0, 0.0], [0.0, 11.229, 0.0], [0.0, 0.0, 31.614]], "sites_fractional": [["Ge", 0.9836, 0.9683, 0.4464], ["Ge", 0.2552, 0.2771, 0.444], ["Ge", 0.9437, 0.4603, 0.4504], ["Ge", 0.2808, 0.7871, 0.4382], ["Ge", 0.5174, 0.0326, 0.4353], ["Ge", 0.7293, 0.2407, 0.4398], ["Ge", 0.4749, 0.4778, 0.4376], ["Ge", 0.7627, 0.7747, 0.4508], ["Ge", 0.3617, 0.133, 0.397], ["Ge", 0.3731, 0.6267, 0.396], ["Ge", 0.8729, 0.1154, 0.4021], ["Ge", 0.8602, 0.6195, 0.4048], ["Si", 0.1066, 0.3798, 0.4024], ["Si", 0.1212, 0.8764, 0.3971], ["Si", 0.6164, 0.3707, 0.3949], ["Si", 0.6309, 0.8805, 0.3997], ["Si", 0.2442, 0.9986, 0.355], ["Si", 0.239, 0.4984, 0.3569], ["Si", 0.7517, 0.9984, 0.3554], ["Si", 0.7441, 0.4989, 0.3562], ["Ge", 0.9976, 0.2466, 0.3573], ["Ge", 0.9964, 0.7415, 0.3575], ["Ge", 0.4949, 0.2482, 0.3527], ["Ge", 0.5055, 0.7534, 0.3556], ["Ge", 0.1264, 0.1236, 0.3108], ["Ge", 0.3736, 0.3764, 0.3108], ["Ge", 0.1264, 0.6236, 0.3108], ["Ge", 0.3736, 0.8764, 0.3108], ["Ge", 0.6264, 0.1236, 0.3108], ["Ge", 0.8736, 0.3764, 0.3108], ["Ge", 0.6264, 0.6236, 0.3108], ["Ge", 0.8736, 0.8764, 0.3108], ["Ge", 0.0014, 0.9986, 0.2654], ["Ge", 0.2486, 0.2514, 0.2654], ["Ge", 0.0014, 0.4986, 0.2654], ["Ge", 0.2486, 0.7514, 0.2654], ["Ge", 0.5014, 0.9986, 0.2654], ["Ge", 0.7486, 0.2514, 0.2654], ["Ge", 0.5014, 0.4986, 0.2654], ["Ge", 0.7486, 0.7514, 0.2654], ["Ge", 0.3736, 0.1236, 0.221], ["Ge", 0.3736, 0.6236, 0.221], ["Ge", 0.8736, 0.1236, 0.221], ["Ge", 0.8736, 0.6236, 0.221], ["Si", 0.1264, 0.3764, 0.221], ["Si", 0.1264, 0.8764, 0.221], ["Si", 0.6264, 0.3764, 0.221], ["Si", 0.6264, 0.8764, 0.221], ["Si", 0.2486, 0.9986, 0.1776], ["Si", 0.2486, 0.4986, 0.1776], ["Si", 0.7486, 0.9986, 0.1776], ["Si", 0.7486, 0.4986, 0.1776], ["Ge", 0.0014, 0.2514, 0.1776], ["Ge", 0.0014, 0.7514, 0.1776], ["Ge", 0.5014, 0.2514, 0.1776], ["Ge", 0.5014, 0.7514, 0.1776], ["Ge", 0.1264, 0.1236, 0.1332], ["Ge", 0.3736, 0.3764, 0.1332], ["Ge", 0.1264, 0.6236, 0.1332], ["Ge", 0.3736, 0.8764, 0.1332], ["Ge", 0.6264, 0.1236, 0.1332], ["Ge", 0.8736, 0.3764, 0.1332], ["Ge", 0.6264, 0.6236, 0.1332], ["Ge", 0.8736, 0.8764, 0.1332], ["Ge", 0.0107, 0.9968, 0.0865], ["Ge", 0.253, 0.2492, 0.0863], ["Ge", 0.0061, 0.4997, 0.0846], ["Ge", 0.2539, 0.7457, 0.0853], ["Ge", 0.5081, 0.9962, 0.0884], ["Ge", 0.7509, 0.2477, 0.0858], ["Ge", 0.5083, 0.4944, 0.0852], ["Ge", 0.7618, 0.7373, 0.0895], ["Ge", 0.3761, 0.1136, 0.0436], ["Ge", 0.3792, 0.6121, 0.0401], ["Ge", 0.8822, 0.1206, 0.042], ["Ge", 0.8633, 0.6049, 0.0382], ["Si", 0.1493, 0.385, 0.0395], ["Si", 0.1438, 0.882, 0.0402], ["Si", 0.6362, 0.3731, 0.0373], ["Si", 0.6405, 0.8672, 0.0499], ["Si", 0.3006, 0.971, 0.9936], ["Si", 0.2912, 0.4799, 0.9866], ["Si", 0.7785, 0.9607, 0.0051], ["Si", 0.784, 0.3994, 0.9825], ["Ge", 0.0148, 0.2601, 0.0004], ["Ge", 0.9902, 0.7633, 0.0062], ["Ge", 0.4817, 0.2554, 0.9969], ["Ge", 0.5067, 0.7565, 0.0055], ["N", 0.6384, 0.3616, 0.7153], ["Al", 0.4671, 0.8126, 0.7568], ["Hf", 0.562, 0.6329, 0.5282], ["N", 0.6988, 0.2857, 0.8815], ["Al", 0.0872, 0.7106, 0.7016], ["O", 0.0955, 0.0108, 0.4823], ["N", 0.4644, 0.4016, 0.8087], ["Al", 0.5858, 0.9342, 0.7027], ["O", 0.2612, 0.468, 0.6466], ["Hf", 0.8327, 0.8512, 0.541], ["O", 0.4851, 0.9473, 0.8963], ["Al", 0.8084, 0.4113, 0.8878], ["O", 0.4619, 0.9454, 0.7924], ["Al", 0.0371, 0.3319, 0.8386], ["Hf", 0.7847, 0.8738, 0.8622], ["Al", 0.76, 0.0113, 0.6304], ["Al", 0.6052, 0.3524, 0.5791], ["O", 0.565, 0.5665, 0.4708], ["N", 0.5648, 0.7127, 0.9524], ["Al", 0.5579, 0.1712, 0.5233], ["O", 0.9113, 0.3747, 0.6754], ["O", 0.2109, 0.2418, 0.4984], ["Hf", 0.1737, 0.4146, 0.705], ["O", 0.2931, 0.077, 0.6517], ["O", 0.2801, 0.4652, 0.7474], ["Hf", 0.7611, 0.1922, 0.8307], ["Al", 0.4078, 0.9203, 0.5162], ["N", 0.0563, 0.5566, 0.7191], ["O", 0.679, 0.2166, 0.5578], ["Al", 0.2464, 0.6284, 0.896], ["O", 0.7934, 0.7576, 0.8097], ["Hf", 0.487, 0.5915, 0.833], ["O", 0.8638, 0.7333, 0.5888], ["O", 0.3182, 0.2481, 0.5879], ["O", 0.7048, 0.9993, 0.9637], ["O", 0.8183, 0.741, 0.9053], ["Hf", 0.6997, 0.1455, 0.929], ["Al", 0.8228, 0.1522, 0.5568], ["N", 0.7402, 0.6031, 0.6629], ["O", 0.8587, 0.5516, 0.7651], ["Hf", 0.665, 0.6258, 0.9103], ["O", 0.2892, 0.279, 0.6823], ["Al", 0.0332, 0.0536, 0.6197], ["O", 0.5222, 0.1689, 0.9455], ["O", 0.3808, 0.5433, 0.5345], ["Hf", 0.0481, 0.7686, 0.611], ["Al", 0.6028, 0.4048, 0.7717], ["O", 0.9257, 0.3961, 0.9922], ["Hf", 0.5171, 0.7725, 0.6333], ["O", 0.4725, 0.6056, 0.6677], ["Al", 0.0167, 0.5717, 0.7761], ["Al", 0.8135, 0.8005, 0.6668], ["O", 0.6256, 0.7052, 0.5873], ["O", 0.7634, 0.2596, 0.9676], ["O", 0.1443, 0.3979, 0.5533], ["O", 0.7793, 0.5401, 0.8577], ["O", 0.8852, 0.876, 0.988], ["N", 0.9738, 0.8794, 0.8662], ["O", 0.1088, 0.6916, 0.8766], ["Al", 0.3449, 0.3336, 0.634], ["O", 0.4033, 0.9077, 0.6181], ["O", 0.0352, 0.0414, 0.7659], ["O", 0.919, 0.1758, 0.5145], ["Al", 0.403, 0.0827, 0.9141], ["O", 0.9519, 0.708, 0.668], ["N", 0.932, 0.1956, 0.5987], ["O", 0.1098, 0.2605, 0.7314], ["O", 0.3498, 0.7541, 0.8908], ["Hf", 0.9518, 0.997, 0.7065], ["Al", 0.7546, 0.8554, 0.769], ["N", 0.6674, 0.8876, 0.6537], ["Hf", 0.877, 0.5291, 0.6998], ["O", 0.5763, 0.1557, 0.8262], ["O", 0.4001, 0.9242, 0.4606], ["O", 0.6203, 0.5624, 0.7873], ["Al", 0.9733, 0.0371, 0.8826], ["O", 0.7127, 0.7379, 0.506], ["Al", 0.0832, 0.7921, 0.833], ["O", 0.4961, 0.3756, 0.6239], ["O", 0.2567, 0.0239, 0.7279], ["O", 0.4932, 0.3095, 0.5382], ["N", 0.2063, 0.722, 0.6637], ["O", 0.7251, 0.9787, 0.8045], ["O", 0.382, 0.369, 0.9758], ["Hf", 0.2799, 0.8995, 0.6727], ["O", 0.7202, 0.3866, 0.6213], ["O", 0.8246, 0.357, 0.463], ["O", 0.2887, 0.0536, 0.9514], ["O", 0.2309, 0.7289, 0.4856], ["O", 0.0058, 0.876, 0.5539], ["O", 0.2687, 0.9059, 0.5429], ["O", 0.4576, 0.7778, 0.5267], ["Al", 0.704, 0.1971, 0.7106], ["O", 0.7442, 0.1605, 0.6549], ["N", 0.1248, 0.6542, 0.5705], ["N", 0.6119, 0.1378, 0.4694], ["O", 0.0861, 0.1313, 0.8894], ["Al", 0.2107, 0.1482, 0.6956], ["N", 0.4386, 0.8481, 0.7], ["O", 0.0773, 0.4647, 0.8085], ["O", 0.2995, 0.0316, 0.8657], ["O", 0.045, 0.7283, 0.9556], ["Hf", 0.3242, 0.3706, 0.5298], ["N", 0.136, 0.0879, 0.5704], ["Hf", 0.5184, 0.3151, 0.8626], ["O", 0.6207, 0.8216, 0.7459], ["O", 0.5444, 0.4939, 0.8853], ["N", 0.8733, 0.8767, 0.4754], ["Al", 0.5795, 0.0484, 0.7853], ["O", 0.9382, 0.2323, 0.81], ["O", 0.7622, 0.4795, 0.9386], ["Al", 0.4561, 0.8179, 0.9285], ["Al", 0.3173, 0.6141, 0.6471], ["Al", 0.122, 0.9624, 0.533], ["Al", 0.8429, 0.2851, 0.6361], ["O", 0.5993, 0.7203, 0.8609], ["Al", 0.0439, 0.5223, 0.5511], ["Al", 0.2251, 0.1699, 0.868], ["O", 0.7707, 0.0013, 0.5707], ["Hf", 0.2704, 0.4203, 0.808], ["Hf", 0.311, 0.06, 0.5904], ["N", 0.9068, 0.946, 0.6448], ["N", 0.8108, 0.0559, 0.8821], ["Hf", 0.0607, 0.2338, 0.5451], ["Hf", 0.3689, 0.8862, 0.8432], ["O", 0.8405, 0.8579, 0.7227], ["N", 0.3632, 0.3857, 0.4646], ["O", 0.3776, 0.6819, 0.6015], ["O", 0.648, 0.494, 0.5573], ["O", 0.0389, 0.7174, 0.789], ["O", 0.0959, 0.8642, 0.7189], ["Hf", 0.2848, 0.6964, 0.5458], ["O", 0.1418, 0.9182, 0.6226], ["N", 0.3965, 0.8613, 0.9804], ["O", 0.0701, 0.1009, 0.673], ["N", 0.6097, 0.0761, 0.7298], ["O", 0.455, 0.0563, 0.5398], ["Hf", 0.5987, 0.4716, 0.6674], ["O", 0.7189, 0.3281, 0.7958], ["O", 0.4093, 0.7278, 0.7986], ["O", 0.9198, 0.4933, 0.5832], ["O", 0.203, 0.8795, 0.8103], ["Hf", 0.7718, 0.574, 0.5977], ["Al", 0.9812, 0.7509, 0.9075], ["Al", 0.7633, 0.5995, 0.8072], ["N", 0.1889, 0.2746, 0.8284], ["Al", 0.1598, 0.9494, 0.7621], ["O", 0.3751, 0.2264, 0.887], ["O", 0.8629, 0.1521, 0.7283], ["O", 0.9954, 0.5166, 0.498], ["Al", 0.9919, 0.1929, 0.7604], ["O", 0.9513, 0.3663, 0.8816], ["O", 0.2532, 0.5479, 0.9435], ["O", 0.3071, 0.5485, 0.8517]]}, "structure_after_r2scan": {"lattice_angstrom": [[11.229, 0.0, 0.0], [0.0, 11.229, 0.0], [0.0, 0.0, 31.614]], "sites_fractional": [["Ge", 0.9766, 0.9713, 0.447], ["Ge", 0.2495, 0.2807, 0.4438], ["Ge", 0.9383, 0.4616, 0.4505], ["Ge", 0.276, 0.7904, 0.4383], ["Ge", 0.5127, 0.0345, 0.4357], ["Ge", 0.7239, 0.2427, 0.4402], ["Ge", 0.4687, 0.4791, 0.438], ["Ge", 0.7575, 0.7783, 0.4512], ["Ge", 0.3571, 0.1347, 0.398], ["Ge", 0.3701, 0.6297, 0.3966], ["Ge", 0.8682, 0.1177, 0.4029], ["Ge", 0.8555, 0.6213, 0.4058], ["Si", 0.1017, 0.38, 0.4026], ["Si", 0.1169, 0.8803, 0.398], ["Si", 0.6113, 0.3723, 0.3959], ["Si", 0.6269, 0.8827, 0.4004], ["Si", 0.243, 0.999, 0.3549], ["Si", 0.2376, 0.4991, 0.357], ["Si", 0.7506, 0.9982, 0.3555], ["Si", 0.7422, 0.4983, 0.3563], ["Ge", 0.9957, 0.2459, 0.3569], ["Ge", 0.9956, 0.7416, 0.3577], ["Ge", 0.4936, 0.2475, 0.353], ["Ge", 0.5043, 0.7536, 0.3554], ["Ge", 0.1264, 0.1236, 0.3108], ["Ge", 0.3736, 0.3764, 0.3108], ["Ge", 0.1264, 0.6236, 0.3108], ["Ge", 0.3736, 0.8764, 0.3108], ["Ge", 0.6264, 0.1236, 0.3108], ["Ge", 0.8736, 0.3764, 0.3108], ["Ge", 0.6264, 0.6236, 0.3108], ["Ge", 0.8736, 0.8764, 0.3108], ["Ge", 0.0014, 0.9986, 0.2654], ["Ge", 0.2486, 0.2514, 0.2654], ["Ge", 0.0014, 0.4986, 0.2654], ["Ge", 0.2486, 0.7514, 0.2654], ["Ge", 0.5014, 0.9986, 0.2654], ["Ge", 0.7486, 0.2514, 0.2654], ["Ge", 0.5014, 0.4986, 0.2654], ["Ge", 0.7486, 0.7514, 0.2654], ["Ge", 0.3736, 0.1236, 0.221], ["Ge", 0.3736, 0.6236, 0.221], ["Ge", 0.8736, 0.1236, 0.221], ["Ge", 0.8736, 0.6236, 0.221], ["Si", 0.1264, 0.3764, 0.221], ["Si", 0.1264, 0.8764, 0.221], ["Si", 0.6264, 0.3764, 0.221], ["Si", 0.6264, 0.8764, 0.221], ["Si", 0.2486, 0.9986, 0.1776], ["Si", 0.2486, 0.4986, 0.1776], ["Si", 0.7486, 0.9986, 0.1776], ["Si", 0.7486, 0.4986, 0.1776], ["Ge", 0.0014, 0.2514, 0.1776], ["Ge", 0.0014, 0.7514, 0.1776], ["Ge", 0.5014, 0.2514, 0.1776], ["Ge", 0.5014, 0.7514, 0.1776], ["Ge", 0.1264, 0.1236, 0.1332], ["Ge", 0.3736, 0.3764, 0.1332], ["Ge", 0.1264, 0.6236, 0.1332], ["Ge", 0.3736, 0.8764, 0.1332], ["Ge", 0.6264, 0.1236, 0.1332], ["Ge", 0.8736, 0.3764, 0.1332], ["Ge", 0.6264, 0.6236, 0.1332], ["Ge", 0.8736, 0.8764, 0.1332], ["Ge", 0.0105, 0.9953, 0.087], ["Ge", 0.2538, 0.2492, 0.0872], ["Ge", 0.0012, 0.5027, 0.0852], ["Ge", 0.2515, 0.747, 0.0856], ["Ge", 0.5058, 0.998, 0.0891], ["Ge", 0.7481, 0.2499, 0.0864], ["Ge", 0.5065, 0.4941, 0.0857], ["Ge", 0.7602, 0.7382, 0.0899], ["Ge", 0.3731, 0.1127, 0.0437], ["Ge", 0.3774, 0.6137, 0.0409], ["Ge", 0.8725, 0.1135, 0.0439], ["Ge", 0.8566, 0.6041, 0.0378], ["Si", 0.1527, 0.3907, 0.0416], ["Si", 0.1387, 0.8789, 0.0393], ["Si", 0.6296, 0.3702, 0.0373], ["Si", 0.6351, 0.8664, 0.0511], ["Si", 0.2957, 0.9696, 0.9953], ["Si", 0.2891, 0.4821, 0.9882], ["Si", 0.7694, 0.9572, 0.0057], ["Si", 0.7729, 0.3962, 0.9829], ["Ge", 0.9973, 0.2733, 0.0146], ["Ge", 0.9835, 0.7607, 0.0072], ["Ge", 0.4764, 0.2537, 0.9973], ["Ge", 0.5035, 0.7574, 0.0064], ["N", 0.6212, 0.3628, 0.715], ["Al", 0.4519, 0.8102, 0.7572], ["Hf", 0.5504, 0.6373, 0.5284], ["N", 0.6897, 0.2816, 0.8811], ["Al", 0.0754, 0.7123, 0.7027], ["O", 0.0842, 0.0183, 0.4841], ["N", 0.4502, 0.3987, 0.8098], ["Al", 0.5708, 0.9353, 0.7033], ["O", 0.2497, 0.4703, 0.6478], ["Hf", 0.8211, 0.8549, 0.5416], ["O", 0.4748, 0.9443, 0.8969], ["Al", 0.7983, 0.408, 0.8877], ["O", 0.4469, 0.9429, 0.7933], ["Al", 0.0238, 0.332, 0.8393], ["Hf", 0.768, 0.866, 0.8623], ["Al", 0.7464, 0.0129, 0.6311], ["Al", 0.5914, 0.356, 0.5795], ["O", 0.5563, 0.5669, 0.4723], ["N", 0.5568, 0.7105, 0.953], ["Al", 0.5457, 0.1748, 0.524], ["O", 0.8956, 0.377, 0.6762], ["O", 0.1997, 0.2467, 0.4982], ["Hf", 0.1623, 0.4153, 0.7055], ["O", 0.2776, 0.0798, 0.6523], ["O", 0.2672, 0.4627, 0.7488], ["Hf", 0.7481, 0.1845, 0.8301], ["Al", 0.3954, 0.9239, 0.5169], ["N", 0.046, 0.5576, 0.7198], ["O", 0.6656, 0.2204, 0.5593], ["Al", 0.2364, 0.6271, 0.8972], ["O", 0.7786, 0.7551, 0.8093], ["Hf", 0.4756, 0.5868, 0.8337], ["O", 0.8485, 0.74, 0.591], ["O", 0.3067, 0.2495, 0.5891], ["O", 0.6961, 0.9986, 0.9648], ["O", 0.8069, 0.7358, 0.9059], ["Hf", 0.6908, 0.1434, 0.9292], ["Al", 0.8092, 0.155, 0.5575], ["N", 0.7295, 0.61, 0.6639], ["O", 0.8466, 0.5479, 0.7653], ["Hf", 0.6543, 0.6216, 0.9109], ["O", 0.2764, 0.2799, 0.683], ["Al", 0.0182, 0.0573, 0.6199], ["O", 0.5134, 0.1685, 0.9453], ["O", 0.3682, 0.547, 0.5352], ["Hf", 0.0355, 0.7716, 0.612], ["Al", 0.5859, 0.4015, 0.7714], ["O", 0.9162, 0.3949, 0.9928], ["Hf", 0.5033, 0.776, 0.6337], ["O", 0.46, 0.6078, 0.6679], ["Al", 0.004, 0.5699, 0.7764], ["Al", 0.7975, 0.7978, 0.6661], ["O", 0.6129, 0.7077, 0.5881], ["O", 0.7593, 0.2551, 0.968], ["O", 0.1324, 0.3981, 0.5553], ["O", 0.769, 0.5358, 0.8572], ["O", 0.8784, 0.8752, 0.9901], ["N", 0.9587, 0.8728, 0.8661], ["O", 0.0996, 0.6899, 0.8774], ["Al", 0.332, 0.3358, 0.6347], ["O", 0.3909, 0.9125, 0.6195], ["O", 0.0203, 0.0435, 0.7671], ["O", 0.9033, 0.1775, 0.5148], ["Al", 0.392, 0.0793, 0.9144], ["O", 0.9403, 0.7088, 0.6692], ["N", 0.9183, 0.1979, 0.5993], ["O", 0.0964, 0.2619, 0.7322], ["O", 0.3394, 0.7522, 0.8922], ["Hf", 0.9372, 0.9965, 0.707], ["Al", 0.7396, 0.8549, 0.7688], ["N", 0.6532, 0.8901, 0.6545], ["Hf", 0.8679, 0.5332, 0.6994], ["O", 0.5595, 0.15, 0.8287], ["O", 0.3923, 0.9243, 0.4612], ["O", 0.6081, 0.5576, 0.7882], ["Al", 0.959, 0.0301, 0.8823], ["O", 0.7031, 0.7408, 0.5063], ["Al", 0.0713, 0.7892, 0.8334], ["O", 0.483, 0.3778, 0.6245], ["O", 0.242, 0.0265, 0.7289], ["O", 0.4805, 0.3128, 0.539], ["N", 0.1942, 0.725, 0.6648], ["O", 0.7098, 0.9769, 0.8051], ["O", 0.3782, 0.3702, 0.9776], ["Hf", 0.2662, 0.9031, 0.6735], ["O", 0.7067, 0.3908, 0.6222], ["O", 0.8169, 0.361, 0.4632], ["O", 0.2814, 0.0513, 0.9531], ["O", 0.2254, 0.7323, 0.4857], ["O", 0.9925, 0.8808, 0.5552], ["O", 0.256, 0.9096, 0.5436], ["O", 0.4471, 0.7831, 0.5287], ["Al", 0.6885, 0.1974, 0.7117], ["O", 0.7293, 0.1626, 0.6557], ["N", 0.1132, 0.6581, 0.5714], ["N", 0.6033, 0.1408, 0.4706], ["O", 0.0734, 0.1216, 0.8909], ["Al", 0.1959, 0.1503, 0.6962], ["N", 0.4239, 0.8485, 0.7007], ["O", 0.0646, 0.4642, 0.8094], ["O", 0.2885, 0.0292, 0.8672], ["O", 0.032, 0.7236, 0.9558], ["Hf", 0.3129, 0.3749, 0.53], ["N", 0.1218, 0.0923, 0.5714], ["Hf", 0.5067, 0.3088, 0.8628], ["O", 0.605, 0.821, 0.7466], ["O", 0.5343, 0.4902, 0.8857], ["N", 0.8661, 0.8801, 0.4765], ["Al", 0.5629, 0.0473, 0.7861], ["O", 0.923, 0.2358, 0.8102], ["O", 0.7517, 0.475, 0.9391], ["Al", 0.4471, 0.8154, 0.9294], ["Al", 0.3045, 0.617, 0.6474], ["Al", 0.1094, 0.9656, 0.5342], ["Al", 0.8281, 0.2863, 0.6367], ["O", 0.59, 0.7183, 0.8619], ["Al", 0.034, 0.5238, 0.5524], ["Al", 0.2107, 0.166, 0.8695], ["O", 0.7575, 0.0041, 0.5715], ["Hf", 0.2557, 0.4185, 0.8094], ["Hf", 0.2977, 0.0634, 0.5911], ["N", 0.8932, 0.9477, 0.6453], ["N", 0.797, 0.05, 0.882], ["Hf", 0.0494, 0.2346, 0.5428], ["Hf", 0.3564, 0.8834, 0.8441], ["O", 0.8249, 0.8579, 0.7226], ["N", 0.3556, 0.3887, 0.4656], ["O", 0.363, 0.6869, 0.6023], ["O", 0.6342, 0.4975, 0.5582], ["O", 0.0267, 0.7146, 0.7896], ["O", 0.0814, 0.8655, 0.7205], ["Hf", 0.2729, 0.7004, 0.5462], ["O", 0.1289, 0.9209, 0.6232], ["N", 0.3915, 0.8603, 0.9819], ["O", 0.0554, 0.1021, 0.6738], ["N", 0.5954, 0.076, 0.7311], ["O", 0.4425, 0.06, 0.5404], ["Hf", 0.5862, 0.4739, 0.6676], ["O", 0.6971, 0.3147, 0.7938], ["O", 0.3975, 0.7246, 0.7998], ["O", 0.9087, 0.5018, 0.5847], ["O", 0.1898, 0.8795, 0.8112], ["Hf", 0.7584, 0.5785, 0.5981], ["Al", 0.9693, 0.7468, 0.9077], ["Al", 0.7515, 0.5967, 0.8069], ["N", 0.1753, 0.2737, 0.8308], ["Al", 0.1452, 0.952, 0.7632], ["O", 0.3624, 0.2237, 0.8883], ["O", 0.8475, 0.1518, 0.7294], ["O", 0.9885, 0.5139, 0.4991], ["Al", 0.9766, 0.1946, 0.7604], ["O", 0.9423, 0.3646, 0.8836], ["O", 0.248, 0.5487, 0.9453], ["O", 0.2961, 0.5449, 0.8535]]}, "definitions": "The barrier for holes is the channel's valence edge less the insulator's, and that for electrons is the insulator's conduction edge less the channel's. By our own rule, the glass's valence edge passes over one filled level for every 20 anions, which in oxides usually puts it 0.2 to 0.7 eV under the highest, and with nitrogen can put it further. Its conduction edge passes over up to as many empty levels that are spread over fewer than ten atoms.", "run_times": ["r²SCAN and HSE06 on the channel's crystal in our DFT code (8 atoms): 227 s on 16 vCPUs (AMD EPYC).", "melt, quench and vibrations of the glass with PET-MAD, 6 runs (115 atoms): 997 to 3,422 s each on 4 vCPUs (AMD EPYC, Intel Xeon).", "r²SCAN relaxation of the glass in our DFT code, 6 runs (115 atoms): 173 to 514 s each on 16 vCPUs (AMD EPYC, Intel Xeon).", "levels of the glass in our DFT code, once with HSE06 and twice with dielectric-dependent PBE0, 6 runs (115 atoms): 279 to 672 s each on 16 vCPUs (AMD EPYC, Intel Xeon).", "melt and quench of the insulator on the channel with PET-MAD, 10 runs (242 atoms): 697 to 1,154 s each on 16 vCPUs (AMD EPYC, Intel Xeon).", "r²SCAN relaxation of the stack in our DFT code, 10 runs (242 atoms): 230 to 758 s each on 16 vCPUs (AMD EPYC, Intel Xeon)."]}